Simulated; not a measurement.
{"material": "P6₃/mmc Ti(0001) on Pm-3m NdB₆(111)", "family": "joints between two conductors", "design": {"substrate": "NdB6", "film": "Ti", "fit": 1}, "method": "One abrupt interface between two stoichiometric slabs in vacuum, at 0 K, with the film strained to the substrate. Indices are on the axes of each space group's standard setting. Each crystal was relaxed beforehand in r²SCAN+rVV10 in VASP. The learned potential PET-MAD ranked its faces and endings, and with D3 chose the arrangement, and but for magnetic metals and some other magnets set the film's thinning and inner displacements and each slab's far face, which DFT holds as they are. r²SCAN+rVV10 in our DFT code (PAW, 480 eV, dipole correction) relaxed up to 6 Å on each side of the interface, and the same atoms of each slab alone, for up to three pairs of endings. The values are those of the pair with the highest work of separation less the cost of its two cuts, which is the potential's less what the bare slabs gain in DFT.", "check_against_measurements": {"summary": "The works were compared with published values for 30 pairs. The 6 pairs of solid elements, whose values rest on estimated surface energies, were 0.27 J/m² off (root mean square), but the 24 of a metal on a carbide, nitride or boride, mostly measured as liquid drops and then raised by 28% (the median by which the solid metals' calculated surface energies exceed their liquids' measured surface tensions), were 1.3 J/m² too high on average, and their differences hardly beat predicting none (1.15 against 1.26 J/m²). The work functions of 41 faces, nearly all of elements, were 0.31 eV off, and 0.11 eV too low on average. Works between other compounds, and the distance, are unchecked. About a fifth of the library was added after this comparison: most of its magnets, ordered alloys and semimetals, every crystal of over 24 atoms, and those with Pr, Nd or a noble gas.", "properties": {"work of separation": {"bar": "missed, with an error in a change of 1.18 J/m², against a bar of 0.45 and 1.44 for predicting no change", "least_change_taken_as_resolved": "1.45 J/m²"}, "contact potential": {"bar": "missed, with an error in a change of 0.41 eV, against a bar of 0.30 and 0.82 for predicting no change", "least_change_taken_as_resolved": "0.45 eV"}}}, "warnings": ["The 4f electrons of Nd are held in the core, as for a trivalent atom, by pslibrary's PAW files with an added f projector that was set by agreement with VASP.", "Nothing tests how far the two crystals would react in time, or whether this interface could be grown. Other faces, endings or oxygen contents can give very different values."], "substrate": {"formula": "NdB6", "space_group": "Pm-3m", "lattice_lengths_A": [4.124, 4.124, 4.124], "face": "(111)", "cells_in_the_ending": 1, "outer_planes_before_relaxing": "B₃, Nd at 0.5 Å, B₃ at 1.0 Å, B₃ at 2.4 Å", "on_the_relaxed_bare_face": "each element's outermost atom lies at a depth of 0.0 Å for B and 0.5 Å for Nd", "bare_work_function_eV": 4.11}, "film": {"formula": "Ti", "space_group": "P6_3/mmc", "lattice_lengths_A": [2.93, 2.93, 4.638], "face": "(0001)", "cells_in_the_ending": 1, "outer_planes_before_relaxing": "Ti, Ti at 2.3 Å", "note": "The lattice lengths are the unstrained crystal's, and the bare levels the strained film's.", "bare_work_function_eV": 4.7}, "fit": "4 cells of Ti(0001) on 1 of NdB₆(111), with [1-210] along [10-1], in 29.5 Å² and 55 atoms; the film is strained by −0.5% and −0.5% in the plane and +0.4% along its normal", "values": {"work_of_separation_J_per_m2": 4.23, "shortest_distance_across_A": 2.39, "contact_potential_eV": 0.59}, "standard_errors": {}, "definitions": {"work_of_separation_J_per_m2": "The energy to part the interface into two relaxed slabs, with the film still strained.", "shortest_distance_across_A": "The shortest distance between an atom of the substrate and one of the film.", "contact_potential_eV": "The film's work function less the substrate's, on the bare faces that join."}, "search": ["the learned potential PET-MAD, with D3's dispersion, relaxed 32 placings, and has a work of separation of 4.33 J/m² for this one", "NdB₆ ends, before relaxing and in one cell of its face, in B₃, Nd at 0.5 Å, B₃ at 1.0 Å, B₃ at 2.4 Å", "Ti ends, before relaxing and in one cell of its face, in Ti, Ti at 2.3 Å", "the potential has no spin, and was given La in place of Nd"], "other_endings": [], "bonding": "shortest distance across 2.39 Å (Ti–B, the film's atom first); contacts within 1.17 times their covalent radii and 0.7 Å of both atoms' shortest: Ti–B 40.7 per nm² at 2.39–2.55 Å", "structure": {"cell_A": [[5.833, 0.0, 0.0], [-2.916, 5.051, 0.0], [0.0, 0.0, 35.84]], "symbols": "B B B Nd B B B B B B Nd B B B B B B Nd B B B B B B Nd B B B B B B Nd B B B Ti Ti Ti Ti Ti Ti Ti Ti Ti Ti Ti Ti Ti Ti Ti Ti Ti Ti Ti Ti", "substrate_atoms": 35, "positions_from_the_learned_potential_A": [[5.03, 0.46, 7.13], [2.92, 4.12, 7.13], [0.81, 0.46, 7.13], [-0.01, 3.37, 7.54], [3.78, 1.19, 7.87], [2.92, 2.67, 7.87], [2.06, 1.19, 7.87], [2.05, 2.19, 9.35], [2.92, 0.69, 9.35], [3.78, 2.18, 9.35], [2.92, 5.05, 9.91], [0.88, 2.86, 10.33], [-0.0, 4.38, 10.33], [-0.88, 2.86, 10.33], [-0.87, 3.87, 11.77], [0.0, 2.36, 11.77], [0.87, 3.87, 11.77], [2.92, 1.68, 12.29], [-2.04, 4.55, 12.76], [-0.0, 1.01, 12.76], [2.04, 4.55, 12.76], [4.95, 0.51, 14.18], [2.92, 4.04, 14.18], [0.88, 0.51, 14.18], [0.0, 3.36, 14.92], [3.79, 1.18, 15.18], [2.91, 2.7, 15.18], [2.04, 1.18, 15.18], [2.02, 2.21, 16.63], [2.92, 0.64, 16.63], [3.82, 2.21, 16.63], [0.0, 0.0, 16.92], [0.91, 2.84, 17.77], [-0.0, 4.42, 17.77], [-0.91, 2.85, 17.77], [2.93, 1.68, 28.71], [2.93, 3.37, 26.54], [2.93, 1.68, 24.17], [2.92, 3.34, 21.8], [2.92, 1.68, 18.79], [-1.45, 4.2, 28.71], [1.47, 0.84, 26.54], [-1.44, 4.21, 24.17], [1.49, 0.86, 21.8], [-1.41, 4.18, 19.68], [0.01, 1.68, 28.71], [0.02, 3.37, 26.54], [0.01, 1.68, 24.17], [0.01, 3.37, 21.96], [0.0, 1.75, 19.68], [1.47, 4.2, 28.71], [4.39, 0.84, 26.54], [1.47, 4.21, 24.17], [4.34, 0.87, 21.81], [1.41, 4.18, 19.69]], "relaxed_positions_A": [[5.03, 0.46, 7.13], [2.92, 4.12, 7.13], [0.81, 0.46, 7.13], [-0.01, 3.37, 7.54], [3.78, 1.19, 7.87], [2.92, 2.67, 7.87], [2.06, 1.19, 7.87], [2.05, 2.19, 9.35], [2.92, 0.69, 9.35], [3.78, 2.18, 9.35], [2.92, 5.05, 9.91], [0.88, 2.86, 10.33], [-0.0, 4.38, 10.33], [-0.88, 2.86, 10.33], [-0.87, 3.87, 11.77], [0.0, 2.36, 11.77], [0.87, 3.87, 11.77], [2.92, 1.68, 12.29], [-2.04, 4.55, 12.74], [0.0, 1.01, 12.73], [2.04, 4.55, 12.73], [4.95, 0.51, 14.16], [2.92, 4.04, 14.16], [0.88, 0.51, 14.16], [0.0, 3.37, 14.86], [3.79, 1.18, 15.14], [2.92, 2.7, 15.14], [2.04, 1.18, 15.14], [2.02, 2.2, 16.57], [2.92, 0.64, 16.57], [3.82, 2.21, 16.57], [0.0, -0.0, 16.88], [0.9, 2.85, 17.69], [0.0, 4.41, 17.69], [-0.9, 2.85, 17.69], [2.92, 1.67, 28.65], [2.92, 3.36, 26.47], [2.92, 1.68, 24.1], [2.92, 3.32, 21.75], [2.92, 1.68, 18.72], [-1.46, 4.2, 28.65], [1.46, 0.84, 26.47], [-1.45, 4.21, 24.1], [1.51, 0.86, 21.75], [-1.41, 4.18, 19.62], [0.0, 1.67, 28.65], [0.01, 3.36, 26.47], [0.01, 1.68, 24.1], [0.01, 3.36, 21.91], [0.0, 1.74, 19.61], [1.46, 4.2, 28.65], [4.38, 0.84, 26.47], [1.46, 4.21, 24.1], [4.34, 0.86, 21.75], [1.42, 4.18, 19.61]], "largest_force_eV_per_A": 0.053}, "run_times": ["structure search with the learned potential PET-MAD and D3 (55 atoms): 87 s on 16 vCPUs (Intel Xeon).", "r²SCAN+rVV10 relaxation of a slab in our DFT code, 3 runs (20 to 55 atoms): 39 to 119 s each on 16 vCPUs (AMD EPYC, Intel Xeon).", "r²SCAN+rVV10 single point of a slab in our DFT code, 3 runs (20 to 55 atoms): 16 to 75 s each on 16 vCPUs (AMD EPYC)."]}